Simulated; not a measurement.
{"formula": "Y2CdGe2", "space_group": "P4/mbm", "property": "plasma frequency and Fermi velocity", "method": {"name": "r²SCAN", "program": "The DFT code and BoltzTraP2 26.3.1", "known_error": "In our tests on 28 metals, its plasma frequencies missed the measured ones by 13% in the median and were mostly too high, most of all in the magnets Fe and FeSn, at 1.7 and 2.6 times the measured."}, "notes": ["BoltzTraP2 interpolated the bands from 240 irreducible k-points. The sums over the Fermi surface are at 300 K, without spin–orbit coupling. The plasma frequency is Drude's, unscreened. All electrons are taken to have one mean free path λ, which isn't calculated. Correlations that make electrons heavier are left out."], "values": {"plasma_frequency_eV": 2.93, "rms_fermi_velocity_1e5_m_per_s": 5.18, "resistivity_times_mean_free_path_1e-16_ohm_m2": 31.4, "lowest_plasma_frequency_eV": 2.68, "highest_plasma_frequency_eV": 3.38, "resistivity_times_mean_free_path_along_best_axis_1e-16_ohm_m2": 21.9, "resistivity_times_mean_free_path_along_worst_axis_1e-16_ohm_m2": 40.2}, "structure": {"cell": {"a": 7.296, "c": 4.198}, "sites": [["Y", "4g", 0.1789, 0.6789, 0], ["Cd", "2b", 0, 0, 0.5], ["Ge", "4h", 0.379, 0.879, 0.5]], "relaxed_in": "r²SCAN", "starting_structure": "a calculated one from the Materials Project"}, "ground_state": {"method": "r²SCAN", "program": "dft", "energy_above_hull_meV_per_atom": 0, "magnetic_order": "none"}, "notes_on_the_results": {"notes": ["The plasma frequency is 2.68 eV in the ab plane and 3.38 along c, with a root mean square of 2.93. On their own k-mesh, these sums have 0.27 states per eV and atom at the Fermi level.", "The resistivity times λ is 40.2 × 10⁻¹⁶ Ω m² in the ab plane and 21.9 along c, with a harmonic mean of 31.4."]}, "run_times": {"this_property": ["r²SCAN single point with band energies (10 atoms, 192 k-points, bands at 48 k-points): 22 s on 4 vCPUs (AMD EPYC).", "r²SCAN single point with band energies, 4 runs (10 atoms, 192 k-points): from 11 s (bands at 110 k-points) to 18 s (bands at 240 k-points) on 16 vCPUs (AMD EPYC), summing to 57 s.", "BoltzTraP2, band interpolation and Boltzmann transport, 3 runs (10 atoms): from 4 s (6 bands, 48 irreducible k-points) to 4 s (7 bands, 240 irreducible k-points) on 4 vCPUs (Intel Xeon), summing to 12 s.", "Together these used 17 vCPU-minutes."]}}